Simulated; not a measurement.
{"formula": "ZrHSeBr", "space_group": "R3m", "property": "relaxed structure and formation energy", "method": {"name": "r²SCAN+rVV10", "program": "dft", "known_error": "On layered crystals in our tests, it missed measured formation enthalpies by 0.08 eV per atom and volumes by 1.9% on average. Its competing phases and elements may have used any of our builds. Put on one zero, their energies agreed within 0.13 meV per atom in nine of ten, but about one magnetic run in fifty ended in another state."}, "notes": ["A learned potential took the relaxation's first steps, and DFT finished it. No distortion of lower symmetry was looked for, except any that an order of spins or orbitals brings, so the crystal may be unstable against one.", "The hull is built from a list of measured and predicted phases of these elements, in the same method. Most of those were relaxed by a learned potential and then loosely by DFT, which in a few left the potential's cell as it was.", "In our tests the cohesive energies of 22 transition metals missed by 0.4 eV per atom on average, and a compound carries its elements' errors in proportion.", "The formation energy leaves out zero-point energy, which matters with so much hydrogen.", "Our list of phases has no other structure of this formula, so none was compared.", "The gap in r²SCAN+rVV10 is typically 20 to 30% too narrow, by our tests."], "structure": {"cell": {"a": 3.594, "c": 20.467}, "sites": [["Zr", "3a", 0, 0, 0], ["H", "3a", 0, 0, 0.3373], ["Se", "3a", 0, 0, 0.5824], ["Br", "3a", 0, 0, 0.7605]], "relaxed_in": "r²SCAN+rVV10", "before_relaxation": {"source": "a calculated one from the Alexandria database", "space_group": "R3m", "cell": {"a": 3.614, "c": 21.673}, "sites": [["Zr", "3a", 0, 0, 0], ["H", "3a", 0, 0, 0.3365], ["Se", "3a", 0, 0, 0.5862], ["Br", "3a", 0, 0, 0.7559]]}}, "values": {"formation_energy_eV_per_atom": -1.332, "energy_above_hull_meV_per_atom": 0, "cohesive_energy_eV_per_atom": 4.46, "band_gap_eV": 2.0, "gap_is_direct": false, "least_direct_gap_eV": 2.22, "density_g_per_cm3": 5.46, "volume_Å3_per_atom": 19.08, "magnetic_order": "none", "dimensions_of_bonding": 2, "is_polar": true, "nearest_neighbours_Å": {"Zr–H": 2.08, "Zr–Se": 2.7, "H–Br": 2.77}, "neighbours": {"Zr": "3 H at 2.08 Å, 3 Se at 2.70 Å and 3 Br at 2.83 Å", "H": "3 Zr at 2.08 Å", "Se": "3 Zr at 2.70 Å", "Br": "3 H at 2.77 Å and 3 Zr at 2.83 Å"}, "shortest_distances_of_other_pairs_Å": {"Zr–Zr": 3.59}, "lowest_mixture_of_other_formulas": [{"formula": "ZrH2Se", "space_group": "R3m", "share_of_atoms": 0.5, "formation_energy_eV_per_atom": -0.949, "structure_is_from": "Alexandria"}, {"formula": "ZrBr4", "space_group": "P2/c", "share_of_atoms": 0.312, "formation_energy_eV_per_atom": -1.582, "structure_is_by_analogy": true}, {"formula": "ZrSe2", "space_group": "P-3m1", "share_of_atoms": 0.188, "formation_energy_eV_per_atom": -1.57, "structure_is_from": "the Materials Project"}], "energy_above_that_mixture_meV_per_atom": -69}, "notes_on_the_results": {"notes": ["Through its 3 H, 3 Se and 3 Br, Zr shares faces with 6 Zr.", "The strongest bonds, judged by their lengths, form layers, and the shortest contact between those is Se–Br at 3.79 Å.", "The formation energy is relative to ω-Zr (lower in r²SCAN+rVV10 than its usual form), H₂ molecules, trigonal Se and solid Br₂.", "No moments survive from a start with parallel spins.", "The band gap is indirect, from a point near k = (0.09, 0.02, 1.33) to a point near k = (0.2, 0, 0.1). The least direct gap lies at a point near k = (0.14, 0.01, 0.34). Here k is in the reciprocal axes of the conventional cell."]}, "run_times": {"relaxation_and_ground_state": ["The learned potential PET-MAD, first guess at the structure, which DFT may not use (4 atoms): 11 s on 4 vCPUs (AMD EPYC).", "r²SCAN+rVV10 single point (4 atoms, 196 k-points, spin-polarised): 11 s on 4 vCPUs (AMD EPYC).", "r²SCAN+rVV10 relaxation, 2 runs (4 atoms): 9 s (196 k-points, 8 steps) and 9 s (578 k-points, 3 steps) on 4 vCPUs (AMD EPYC).", "r²SCAN+rVV10 single point with band energies, 5 runs (4 atoms, 196 k-points): from 4 s (bands at 38 k-points) to 10 s (bands at 96 k-points) on 4 vCPUs (AMD EPYC), summing to 33 s.", "Together these used 4.9 vCPU-minutes."]}}